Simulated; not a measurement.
{"formula": "CaCO3", "space_group": "R-3c", "property": "the elastic constants, and the bulk, shear and Young's moduli", "method": {"name": "small strains, starting from the crystal as relaxed in optB88-vdW", "program": "VASP 6.6.1", "run_in": "optB88-vdW", "as_run": ["VASP strained the relaxed crystal, in optB88-vdW."], "by_quantity": ["bulk modulus: optB88-vdW, Hill's mean"], "in_general": "The cell is strained slightly along each independent direction, its atoms are relaxed, and the elastic constants are read from the stresses, in the ground state's own method and magnetic order. The moduli are Hill's means for a dense polycrystal at 0 K. They say how a perfect crystal gives at first, and nothing of when it yields or breaks. Our DFT code, VASP or ABINIT gives the forces and stresses, and our own scripts fit the constants to them. Outside our DFT code they also relax the atoms, and they correct VASP's stress for its cutoff."}, "notes": ["VASP strained the relaxed crystal, in optB88-vdW."], "caution": "Some of these results are doubtful; see the notes after them.", "structure": {"cell": {"a": 5.021, "c": 16.867}, "sites": [["Ca", "6b", 0, 0, 0], ["C", "6a", 0, 0, 0.25], ["O", "18e", 0.2581, 0, 0.25]], "relaxed_in": "optB88-vdW", "starting_structure": "a measured one from the Crystallography Open Database"}, "values": {"bulk_modulus_in_GPa": 83, "shear_modulus_in_GPa": 34, "Young's_modulus_in_GPa": 89}, "notes_on_the_results": {"notes": ["Elastic constants in GPa (atoms relaxed under strains of about 1%, x along a and y in the plane of a and b): C₁₁ = 160, C₁₂ = 64.8, C₁₃ = 60.4, C₃₃ = 87.9, C₄₄ = 35.5, C₁₄ = 21.3.", "A polycrystal, by Hill's mean: bulk modulus 82.5 GPa, shear modulus 33.5 GPa, Young's modulus 88.5 GPa, Poisson's ratio 0.32. The crystal is so anisotropic that the mean is only a rough guide, since Reuss's and Voigt's bounds put the shear modulus between 28.4 and 38.6 GPa."]}, "run_times": {"this_calculation": ["The learned potential PET-OMat, finite-difference Hessian to precondition DFT's relaxation, 5 runs (10 atoms): 9 to 11 s each on 4 vCPUs (Intel Xeon), summing to 49 s.", "VASP, optB88-vdW relaxation in a fixed cell for the elastic constants, 5 runs (10 atoms, 196 k-points): from 75 s (2 steps) to 3.8 min (4 steps) on 16 vCPUs, summing to 13 min.", "Together these used 3.6 vCPU-hours."]}}